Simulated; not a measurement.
{"formula": "TlAg2TcBr8", "space_group": "P-1", "property": "relaxed structure and formation energy", "method": {"name": "r²SCAN+rVV10", "program": "our DFT code"}, "notes": ["The values with spin–orbit coupling rest on a further run, with no atom moved and the spins started along c. All the others leave it out. In our tests on six compounds, our DFT code and VASP differed by 0.01 eV per atom on average in the coupling's effect on the formation energy.", "The hull is built from a list of measured and predicted phases of these elements, in the same method. Most of those were relaxed by a learned potential and then loosely by DFT, which in a few left the potential's cell as it was.", "In our tests the cohesive energies of 22 transition metals missed by 0.4 eV per atom on average, and a compound carries its elements' errors in proportion.", "Without spin–orbit coupling, which lowers free atoms of Tl, Pb, Bi and Po, the cohesive energy is too high.", "The density takes Tc's mass number as 98.", "A label such as Br1 counts that element's sites, in the structure's order.", "The formation energy is relative to hcp Tl, fcc Ag, hcp Tc and solid Br₂.", "Our list of phases has no other structure of this formula, so none was compared.", "Technetium has no stable isotope, so this crystal is radioactive.", "Without a U, r²SCAN+rVV10 can turn an insulating oxide or halide with moments into a metal.", "r²SCAN+rVV10 can give a metal moments that are too large, or that the real one lacks, and can choose the wrong order."], "caution": "Some of these results are doubtful; see the notes after them.", "structure": {"cell": {"a": 6.716, "b": 6.559, "c": 8.439, "alpha": 69.09, "beta": 88.74, "gamma": 78.62}, "sites": [["Tl", "1a", 0, 0, 0], ["Ag", "2i", 0.4749, 0.2616, 0.2069], ["Tc", "1b", 0, 0, 0.5], ["Br", "2i", 0.0593, 0.2813, 0.2148], ["Br", "2i", 0.134, 0.2178, 0.6492], ["Br", "2i", 0.3498, 0.7758, 0.5059], ["Br", "2i", 0.4074, 0.7355, 0.0905]], "relaxed_in": "r²SCAN+rVV10", "before_relaxation": {"source": "a calculated one from the Alexandria database", "space_group": "P-1", "cell": {"a": 6.888, "b": 7.173, "c": 8.613, "alpha": 70.71, "beta": 88.48, "gamma": 79.41}, "sites": [["Tl", "1a", 0, 0, 0], ["Ag", "2i", 0.4791, 0.3122, 0.1974], ["Tc", "1b", 0, 0, 0.5], ["Br", "2i", 0.0907, 0.241, 0.2278], ["Br", "2i", 0.1351, 0.1937, 0.6538], ["Br", "2i", 0.3342, 0.7757, 0.5176], ["Br", "2i", 0.3961, 0.7306, 0.0833]]}}, "values": {"formation_energy_eV_per_atom": -0.534, "energy_above_hull_meV_per_atom": 47, "cohesive_energy_eV_per_atom": 2.8, "band_gap_eV": 0.0, "states_at_fermi_level_per_eV_per_atom": 0.1, "unenhanced_sommerfeld_coefficient_mJ_per_K2_per_mol_of_atoms": 0.24, "density_g_per_cm3": 5.65, "volume_Å3_per_atom": 28.33, "magnetic_order": "antiferromagnetic", "kind_of_order_is_decided_in_this_method": true, "net_moment_μB_per_formula_unit": 0.0, "formation_energy_with_spin_orbit_eV_per_atom": -0.521, "band_gap_with_spin_orbit_eV": 0.0, "states_at_fermi_level_with_spin_orbit_per_eV_per_atom": 0.12, "dimensions_of_bonding": 3, "is_polar": false, "nearest_neighbours_Å": {"Tc–Br": 2.5, "Ag–Br": 2.61, "Tl–Br": 2.89}, "neighbours": {"Tl": "6 Br (2 at 2.89, 2 at 3.00 and 2 at 3.09 Å) [TlBr₆ octahedron, angles 71 to 109°]", "Ag": "6 Br (4 at 2.61 to 2.85 and 2 at 3.52 to 3.53 Å) [2 more Br at 3.96 to 4.02 Å]", "Tc": "6 Br (2 at 2.50, 2 at 2.51 and 2 at 2.54 Å) [TcBr₆ octahedron]", "Br1": "1 Tc at 2.54 Å, 1 Ag at 2.77 Å and 1 Tl at 3.09 Å", "Br2": "1 Tc at 2.51 Å, 1 Tl at 3.00 Å (Tc–Br–Tl 100°) and 1 Ag at 3.52 Å", "Br3": "1 Tc at 2.50 Å and 2 Ag at 2.63 and 3.53 Å", "Br4": "2 Ag at 2.61 and 2.85 Å and 1 Tl at 2.89 Å"}, "shortest_distances_of_other_pairs_Å": {"Ag–Ag": 3.83}, "lowest_mixture_of_other_formulas": [{"formula": "Ag2TcBr6", "space_group": "R-3", "share_of_atoms": 0.525, "formation_energy_eV_per_atom": -0.522, "structure_is_from": "our own calculations"}, {"formula": "Tl2TcBr6", "space_group": "Fm-3m", "share_of_atoms": 0.225, "formation_energy_eV_per_atom": -0.815, "structure_is_from": "OQMD"}, {"formula": "TlBr3", "space_group": "C2/m", "share_of_atoms": 0.133, "formation_energy_eV_per_atom": -0.577, "structure_is_by_analogy": true}, {"formula": "Ag3Br4", "space_group": "C2/m", "share_of_atoms": 0.117, "formation_energy_eV_per_atom": -0.397, "structure_is_by_analogy": true}], "energy_above_that_mixture_meV_per_atom": 47}, "notes_on_the_results": {"notes": ["DFT reaches this structure both by itself and after a learned potential has taken the relaxation's first steps. No distortion of lower symmetry was looked for, except any that an order of spins or orbitals brings, so the crystal may be unstable against one.", "The states at the Fermi level are averaged over about 0.1 eV. Its bands overlap so little that this average may be what gives it most of them, so they and the Sommerfeld coefficient are only rough.", "Through its 6 Br, Tl shares edges with 2 Ag and 2 Tc, and corners with 4 Ag. Through its 6 Br, Ag shares edges with 1 Tl, 2 Ag and 2 Tc, and corners with 2 Tl. Through its 6 Br, Tc shares edges with 2 Tl and 4 Ag.", "Any gap is under 0.05 eV, as the valence and conduction bands touch or nearly do. They are at most 0.02 eV apart.", "With spin–orbit coupling it has no gap, as the valence and conduction bands touch."], "on_the_method": {"known_error": "On compounds with a large volume per atom in our tests, it missed measured formation enthalpies by 0.06 eV per atom and volumes by 1.7% on average. Its competing phases and elements may have used any of our builds. Put on one zero, their energies agreed within 0.13 meV per atom in nine of ten, but about one magnetic run in fifty ended in another state."}}, "run_times": {"relaxation_and_ground_state": ["The learned potential PET-MAD, first guess at the structure, which DFT may not use (12 atoms): 15 s on 4 vCPUs (AMD EPYC).", "Our DFT code, r²SCAN+rVV10 single point, 28 runs: from 5 s (12 atoms, 72 k-points, light settings) to 85 s (24 atoms, 144 k-points, spin-polarised) on 16 vCPUs, summing to 8.6 min.", "Our DFT code, r²SCAN+rVV10 relaxation, 3 runs (12 atoms, spin-polarised): from 12 s (48 k-points, 2 steps) to 42 s (120 k-points, 7 steps) on 16 vCPUs (Intel Xeon), summing to 79 s.", "Our DFT code, r²SCAN+rVV10 single point with band energies, 2 runs (24 atoms, 144 k-points, spin-polarised): 40 s (bands at 14 k-points) and 2.7 min (bands at 195 k-points) on 16 vCPUs.", "Our DFT code, r²SCAN+rVV10 single point with density of states (24 atoms, 36 k-points, 288-point k-mesh for the density of states, spin-polarised): 1.7 min on 16 vCPUs (Intel Xeon).", "Our DFT code, r²SCAN+rVV10+SOC single point with density of states (24 atoms, 36 k-points, 288-point k-mesh for the density of states): 28 min on 16 vCPUs (Intel Xeon).", "Our DFT code, r²SCAN+rVV10+SOC single point with band energies (24 atoms, 36 k-points, bands at 13 k-points): 98 s on 16 vCPUs (Intel Xeon).", "Together these used 12 vCPU-hours."]}}